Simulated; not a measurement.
{"formula": "SnF2", "space_group": "P4_12_12", "property": "band gap under pressure", "method": {"name": "r²SCAN, from cells of slightly less and more volume with the shape and atoms relaxed, at 0 K", "program": "dft", "known_error": "In our tests of r²SCAN on nine mostly stiff crystals without moments, the gap's dE/d ln V was on average 1.0 eV from the measured one and its dE/dP 7 meV per GPa, though a soft crystal's error per GPa can be many times that."}, "notes": ["The slopes leave out spin–orbit coupling, which can change them.", "The remaining notes are on the crystal's structure and ground state.", "A real form can lie above another if it is made at high pressure or temperature. DFT can also misrank two forms, as r²SCAN puts rutile above anatase, and hcp Co above bcc.", "The gap of a halide in r²SCAN is typically 25 to 35% too narrow, by our tests."], "caution": "Some of these results are doubtful; see the notes after them.", "values": {"gap_slope_with_pressure_meV_per_GPa": -40.6, "gap_slope_with_log_volume_eV": 0.6, "least_direct_gap_slope_with_log_volume_eV": 0.1, "hydrostatic_bulk_modulus_GPa": 14.8}, "measured": ["Measured on SnF2 (monoclinic, C2/c): bulk modulus 17.19 GPa (single crystal, 293 K, adiabatic, Hill average of single-crystal constants, ultrasonic pulse)."], "structure": {"cell": {"a": 5.056, "c": 8.594}, "sites": [["Sn", "4a", 0.0024, 0.0024, 0], ["F", "8b", 0.1349, 0.2789, 0.6569]], "relaxed_in": "r²SCAN", "starting_structure": "a calculated one from the Materials Project"}, "ground_state": {"method": "r²SCAN", "program": "dft", "energy_above_hull_meV_per_atom": 8, "band_gap_eV": 3.66, "band_gap_with_spin_orbit_eV": 3.64, "magnetic_order": "none"}, "notes_on_the_results": {"notes": ["With 2% less and more volume (steps of 0.02 in ln V), and the shape and atoms relaxed, the pressure changes by +0.34 and −0.25 GPa, which is a bulk modulus of 14.8 GPa. Each 1% of volume changes a by 0.25% and c by 0.50%.", "The r²SCAN gap changes by −12 meV when squeezed and by +13 meV when stretched, so dE/d ln V is 0.60 eV and dE/dP is −40.6 meV per GPa.", "The least direct gap changes by −3 meV when squeezed and by +1 meV when stretched, so its dE/d ln V is 0.10 eV and its dE/dP is −7.1 meV per GPa. The two sides differ, so that slope is rough.", "Its elastic constants didn't settle whether the structure is mechanically stable, and these results are for it with its symmetry kept.", "A slope of under 1 eV in the volume is within the method's error, so even its sign is unsure.", "The remaining notes are on the crystal's structure and ground state.", "The crystal lies 8 meV per atom above another structure of this formula, one from our own calculations in space group Pbcn."]}, "run_times": {"this_property": ["r²SCAN relaxation in a fixed cell, 7 runs (12 atoms, 192 k-points): from 6 s (1 step) to 17 s (4 steps) on 16 vCPUs (AMD EPYC), summing to 81 s.", "r²SCAN single point with band energies, 3 runs (12 atoms, 75 k-points, bands at 30 k-points): 12 to 16 s each on 4 vCPUs (AMD EPYC), summing to 43 s.", "Together these used 24 vCPU-minutes."]}}